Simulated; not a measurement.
{"formula": "SrVF6", "space_group": "P-1", "property": "band gap and magnetic moments under pressure", "method": {"name": "r²SCAN+U (U = 1 eV on V), from cells of slightly less and more volume with the shape and atoms relaxed, at 0 K", "program": "dft", "known_error": "In our tests of r²SCAN on nine mostly stiff crystals without moments, the gap's dE/d ln V was on average 1.0 eV from the measured one and its dE/dP 7 meV per GPa, though a soft crystal's error per GPa can be many times that, and those tests say nothing of a magnet's slopes."}, "notes": ["The remaining notes are on the crystal's structure and ground state.", "In our tests on five chlorides and bromides, the gap in r²SCAN with a U was up to 1.5 eV too narrow. We have tested no fluoride, whose gap may be several eV too narrow.", "r²SCAN+U can choose the wrong magnetic order, or give one to a crystal that really has none.", "A U can give moments to a compound with one d electron that really has none, as it does the metal SrVO₃, and VO₂, whose ions really pair.", "With a U, an order of the d orbitals can distort a crystal far more than it really does."], "caution": "Some of these results are doubtful; see the notes after them.", "structure": {"cell": {"a": 4.626, "b": 4.646, "c": 4.819, "alpha": 98.12, "beta": 98.09, "gamma": 98.47}, "sites": [["Sr", "1a", 0, 0, 0], ["V", "1h", 0.5, 0.5, 0.5], ["F", "2i", 0.1886, 0.2582, 0.5767], ["F", "2i", 0.2504, 0.5717, 0.1878], ["F", "2i", 0.4251, 0.8165, 0.747]], "relaxed_in": "r²SCAN+U (U = 1 eV on V)", "starting_structure": "a calculated one, made by putting other elements into a structure from the Materials Project or the Crystallography Open Database and relaxing it with the learned potential PET-OMat"}, "values": {"gap_slope_with_pressure_meV_per_GPa": -12.2, "gap_slope_with_log_volume_eV": 0.6, "least_direct_gap_slope_with_log_volume_eV": 0.56, "log_moment_slope_with_log_volume": 0.03, "hydrostatic_bulk_modulus_GPa": 49.4}, "ground_state": {"method": "r²SCAN+U", "program": "dft", "energy_above_hull_meV_per_atom": 0, "band_gap_eV": 1.36, "magnetic_order": "ferromagnetic", "kind_of_order_is_decided_in_this_method": false}, "notes_on_the_results": {"notes": ["With 2% less and more volume (steps of 0.02 in ln V), and the shape and atoms relaxed, in the same magnetic order, the pressure changes by +1.06 and −0.92 GPa, which is a bulk modulus of 49.4 GPa. Each 1% of volume changes a by 0.32%, b by 0.30% and c by 0.40%, and the angles too.", "The r²SCAN+U gap changes by −12 meV when squeezed and by +12 meV when stretched, so dE/d ln V is 0.60 eV and dE/dP is −12.2 meV per GPa.", "The least direct gap changes by −12 meV when squeezed and by +11 meV when stretched, so its dE/d ln V is 0.56 eV and its dE/dP is −11.3 meV per GPa.", "The integral of the spin density's size, which is 0.14 μB per atom, changes by −0.07% when squeezed and by +0.06% when stretched, so d ln m/d ln V is 0.03. The net moment doesn't change.", "A slope of under 1 eV in the volume is within the method's error, so even its sign is unsure.", "The remaining notes are on the crystal's structure and ground state.", "The crystal's relaxation moved far from the starting structure.", "The crystal's relaxation began in space group R-3 with 8 atoms in the primitive cell, and didn't keep that symmetry.", "The magnetic order is undecided, since the lowest states are too close to rank with confidence.", "The gap depends on the order: in r²SCAN+U and on the same k-points, another state, with opposed spins and no net moment, has a gap that is 0.11 eV wider."]}, "run_times": {"this_property": ["r²SCAN+U relaxation in a fixed cell, 11 runs (8 atoms, 420 k-points, spin-polarised): from 22 s (1 step) to 78 s (5 steps) on 16 vCPUs (AMD EPYC), summing to 9.3 min.", "r²SCAN+U single point with band energies, 3 runs (8 atoms, 420 k-points, spin-polarised): from 18 s (bands at 150 k-points) to 25 s (bands at 147 k-points) on 16 vCPUs (AMD EPYC), summing to 67 s.", "Together these used 2.8 vCPU-hours."]}}